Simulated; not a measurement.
{"formula": "CoBrF", "space_group": "C2/m", "property": "electric field gradients and quadrupole couplings", "method": {"name": "r²SCAN+U+rVV10 (U = 2.3 eV on Co)", "program": "dft", "known_error": "In our tests on 74 crystals, none a known magnet or with a U, 83 quadrupole couplings lay typically 10% from the measured ones, but small ones can be far off, and in four salts with nearly degenerate d orbitals Fe's Mössbauer splittings were mostly 1.6 to 3 times too large."}, "notes": ["The gradients are for atoms at rest. Vzz is the tensor's principal value of largest size. A coupling is the size of eQVzz/h, for the isotope's tabulated quadrupole moment Q (Stone, IAEA, INDC(NDS)-0833, 2021).", "The gradients are those of the magnetic state, whose order, uneven filling of the orbitals or slight distortion can give a site a gradient or an asymmetry that the structure's symmetry forbids. Where it makes a site's atoms differ, the largest is given. An NQR line leaves out the hyperfine field of that order, which would split it.", "The remaining notes are on the crystal's structure and ground state.", "In our tests on five chlorides and bromides, the gap in r²SCAN with a U was up to 1.5 eV too narrow. We have tested no fluoride, whose gap may be several eV too narrow.", "r²SCAN+U+rVV10 can choose the wrong magnetic order, or give one to a crystal that really has none."], "caution": "The crystal's structure or ground state is in some doubt; see the notes after the results.", "structure": {"cell": {"a": 11.587, "b": 3.484, "c": 5.803, "beta": 110.23}, "sites": [["Co", "4i", 0.2517, 0, 0.2355], ["Br", "4i", 0.3938, 0, 0.6797], ["F", "4i", 0.1747, 0, 0.8617]], "relaxed_in": "r²SCAN+U+rVV10 (U = 2.3 eV on Co)", "starting_structure": "a calculated one from the Alexandria database"}, "values": {"sites": {"Co": {"Vzz_1e21_V_per_m2": 7.73, "asymmetry": 0.28, "isotope": "59Co", "quadrupole_coupling_size_MHz": 78.5, "highest_NQR_line_MHz": 16.7}, "Br": {"Vzz_1e21_V_per_m2": -5.39, "asymmetry": 0.54, "Vzz_axis": "along b", "isotope": "79Br", "quadrupole_coupling_size_MHz": 40.3, "highest_NQR_line_MHz": 21.1}, "F": {"Vzz_1e21_V_per_m2": -5.58, "asymmetry": 0.28}}}, "ground_state": {"method": "r²SCAN+U+rVV10", "program": "dft", "energy_above_hull_meV_per_atom": 65, "magnetic_order": "antiferromagnetic"}, "notes_on_the_results": {"notes": ["By Löwdin's projections, Br's p orbital along the axis of Vzz holds 1.86 electrons, and the two across it 1.83 each on average. These counts move charge from anions to cations, so they compare only between sites with like neighbours, and to about 0.03 electron. In our tests an imbalance of under 0.2 electron followed the gradient poorly.", "The remaining notes are on the crystal's structure and ground state.", "The electrons with a U may settle in several states, and this is the lowest that a search found in this cell."]}, "run_times": {"this_property": ["r²SCAN+U+rVV10 single point with electric field gradients (12 atoms, 240 k-points, spin-polarised): 62 s on 16 vCPUs (Intel Xeon).", "r²SCAN+U+rVV10 single point (12 atoms, 240 k-points, spin-polarised): 54 s on 16 vCPUs (Intel Xeon).", "Together these used 31 vCPU-minutes."]}}